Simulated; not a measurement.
{"formula": "La2Zr2O7", "space_group": "C2/m", "property": "point defect", "of": {"defect": "O vacancy", "site": ["O", "2c", 0, 0, 0.5]}, "method": {"name": "HSE06 supercell at one k-point, with the atoms held where r²SCAN left them after a search in PBEsol, and corrected for its size", "program": "VASP 6.6.1, with our DFT code for the band gap and the permittivities, and pydefect 0.10.1 for the correction", "known_error": "Seven anion vacancies' levels were 0.5 eV from measured ones on average."}, "notes": ["VASP then ran HSE06 on six of the defect's structures and on the perfect cell, with the atoms held. Those are the states that were stable in r²SCAN or might become so, and the hybrid hasn't tested any other charge. The valence-band top is the perfect cell's highest level, moved by r²SCAN's step from its k-point to the true top, and the gap of 5.6 eV is HSE06's by our DFT code.", "Each charge's spin was chosen at a k-point that splits degenerate levels, and in PBEsol unless another came close there, so a higher one may be the true one.", "The remaining notes are on the crystal's structure and ground state.", "The gap in r²SCAN is typically 20 to 30% too narrow, by our tests."], "caution": "Some of these results are doubtful; see the notes after them.", "structure": {"cell": {"a": 7.189, "b": 10.04, "c": 5.651, "beta": 100.51}, "sites": [["La", "4g", 0, 0.3072, 0], ["Zr", "4i", 0.2531, 0, 0.4023], ["O", "2c", 0, 0, 0.5], ["O", "4i", 0.4412, 0, 0.7195], ["O", "8j", 0.2327, 0.1642, 0.2057]], "relaxed_in": "r²SCAN", "starting_structure": "a calculated one from the Alexandria database"}, "values": {"host_band_gap_eV": 5.64, "stable_charges": [2, 1, 0, -1, -2], "transition_levels": [{"charges": "+2/+1", "above_valence_band_eV": 3.46, "below_conduction_band_eV": 2.18}, {"charges": "+1/0", "above_valence_band_eV": 4.15, "below_conduction_band_eV": 1.49}, {"charges": "0/-1", "above_valence_band_eV": 5.28, "below_conduction_band_eV": 0.36}, {"charges": "-1/-2", "above_valence_band_eV": 5.5, "below_conduction_band_eV": 0.14}]}, "ground_state": {"method": "r²SCAN", "program": "our DFT code", "energy_above_hull_meV_per_atom": 156, "magnetic_order": "none"}, "notes_on_the_results": {"notes": ["Charges from +2 to −4 were calculated, in a supercell of 55 atoms whose images lie 9.9 Å apart. There, at one mean-value k-point, away from Γ, VASP relaxed 23 defect structures with PBEsol, and then, with r²SCAN, the best at each charge that the defect held. A relaxation stops, often at its first step in the second functional, once it is predicted to gain under 4 meV more in the first or 8 meV in the second, and that gain is counted. One that runs out of steps may have up to 50 meV left. The size correction (after Kumagai and Oba) uses a static permittivity of 10.1 to 15.3 by axis. Of three sites it is on the one that is lowest at a charge of +2, by 0.46 and 0.48 eV in PBEsol. Its other charges were started only there, and on another site its levels may differ.", "As the Fermi level rises through the gap, the defect's charge goes from +2 to +1, then 0, then −1, then −2. (+2/+1) lies 3.46 eV above the valence-band top and 2.18 eV below the conduction-band bottom. (+1/0) lies 4.15 eV above the valence-band top and 1.49 eV below the conduction-band bottom. (0/−1) lies 5.28 eV above the valence-band top and 0.36 eV below the conduction-band bottom. (−1/−2) lies 5.50 eV above the valence-band top and 0.14 eV below the conduction-band bottom.", "Counting from the valence-band top, the study from r²SCAN's energies, in the same gap, has (+2/+1) at 3.28 eV; (+1/0) at 4.06 eV; (0/−1) at 5.09 eV; (−1/−2) at 5.36 eV.", "At a charge of +2, its 2 nearest Zr (at first 2.00 Å away) move about 0.4 Å outwards. At a charge of +1, with one unpaired electron and 68% of the atoms' spin on two Zr, its 2 nearest Zr (at first 2.00 Å away) move about 0.2 Å outwards. At a charge of 0, its 2 nearest Zr (at first 2.00 Å away) move about 0.05 Å inwards. At a charge of −1, with one unpaired electron and 66% of the atoms' spin on two Zr, its 2 nearest Zr (at first 2.00 Å away) move about 0.2 Å inwards. At a charge of −2, with two unpaired electrons and 62% of the atoms' spin on two Zr, its 2 nearest Zr (at first 2.00 Å away) move about 0.3 Å inwards.", "Much of the conduction-band bottom lies on La, whose 4f levels r²SCAN misplaces, so the defect's levels are less sure than usual. That near the conduction-band bottom, and at so high a charge, (−1/−2) may not lie in the gap at all, given the error of the correction for the cell's size.", "The charge −1 is stable by only 0.11 eV, which is within this method's error, so it may not be stable at all. HSE06 often makes so wide a gap too narrow, by a few tenths of an eV or, in the widest, by over 2 eV, so levels may lie further from one edge or both than is given, and one just inside the true gap may be missed.", "The remaining notes are on the crystal's structure and ground state.", "The crystal lies 156 meV per atom above another structure of this formula, a measured one (COD 2002248) in space group Fd-3m."]}, "run_times": {"this_property": ["Our DFT code, r²SCAN single point (11 atoms, 48 k-points): 8 s on 4 vCPUs (AMD EPYC).", "Our DFT code, HSE06 single point with band energies (11 atoms, 30 k-points, bands at 3 k-points): 62 s on 16 vCPUs (AMD EPYC).", "Our DFT code, r²SCAN single point with band energies (11 atoms, 80 k-points, bands at 4 k-points): 9 s on 4 vCPUs (AMD EPYC).", "Our DFT code, r²SCAN DFPT Γ-point phonons, permittivity and Born charges with their ground state (11 atoms, 48 k-points, further k-points of its own for the field's response): 24 s on 16 vCPUs (AMD EPYC).", "pydefect, finite-size charge corrections, 31 runs: 2 to 3 s each on 4 vCPUs, summing to 78 s.", "Its runs, timed or not, include those on the perfect crystal, and the semilocal search for the defect's structures."]}}